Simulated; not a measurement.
{"material": "amorphous SiO₂/largely crystalline HfO₂ with an oxide layer of 75% Ca and 25% V", "family": "dipole layers between amorphous silica and largely crystalline hafnia", "design": {"dopant": "Ca", "codopant": "V", "share": 25}, "added_cations_1e14_per_cm2": {"Ca": 5.44, "V": 1.81}, "method": "Learned potentials made this structure. NEP89 quenched the two films, and PET-MAD relaxed them, and then, with every mass set to 25 u, melted the middle of the stack at 5000 K, held it at 3200 K for 4.5 ps, cooled it to 1400 K in 9 ps and then to 100 K, and relaxed it. r²SCAN at 500 eV (PAW, Γ point, dipole correction) then relaxed it for up to 12 steps, towards 0.12 eV/Å. Atoms tagged 0 stayed where the potentials put them, and those tagged 2 moved as one body. The undoped stacks' and crystalline oxides' values were calculated beforehand in the DFT code, with the same PAW files. A threshold shift is the vacuum step of a blank, which is the same stack with a layer of HfO₂, less this stack's.", "check_against_measurements": "This method missed its check: for six elements, differences between mean shifts were 0.32 V off, where 0.25 was allowed and predicting no change gives 0.44. That supports a large change's direction, and not its size. The other quantities are unchecked. No measured shift was compared for Ca. No measured shift was compared for V.", "limits": "There is no silicon channel, gate metal or fixed charge, and the layer was put at the interface by hand. The potentials have no explicit long-range electrostatics. PET-MAD's energies favour large dipoles more than r²SCAN's do, so it probably exaggerates differences between layers. The slab's free faces can set its gap. The melt's height is fixed by an assumed volume for each oxide, which the added thickness mostly repeats.", "note": "This is one small glass. Its step scatters from glass to glass by 0.6 to 1.2 V, depending on the layer, so only the mean of many is a prediction. A state's shares are as the DFT code divides it among the atoms, and another division would give other shares.", "zero_of_the_shifts": "The blank only adds HfO₂ to HfO₂, which should shift nothing, yet its vacuum step lies 0.26 ± 0.05 V from that of the stack with no layer, for an unknown cause. So the zero of these shifts is unsure by about that much, and those from the blank were mostly more negative than the measured ones.", "threshold_shift_of_all_cells_V": {"mean": -0.585, "standard_error": 0.078, "cells": 127, "mean_from_the_stack_with_no_layer": -0.326}, "r2SCAN": {"vacuum_step_hafnia_less_silica_eV": -0.389, "slab_gap_eV": 3.381, "highest_filled_state_shares": {"O": 0.95, "Si": 0.0, "Hf": 0.04, "Ca": 0.0, "V": 0.0}, "lowest_empty_state_shares": {"O": 0.28, "Si": 0.01, "Hf": 0.01, "Ca": 0.01, "V": 0.68}, "threshold_shift_V": -1.17, "largest_force_left_eV_per_angstrom": 0.093, "dopants": {"Ca": {"effective_coordination_number": 4.49, "oxygen_bond_angstrom": 2.274, "share_of_its_oxygens_on_Si": 0.19, "share_of_its_oxygens_on_Hf": 0.57}, "V": {"effective_coordination_number": 3.85, "oxygen_bond_angstrom": 1.701, "share_of_its_oxygens_on_Si": 0.25, "share_of_its_oxygens_on_Hf": 0.12}}, "Si_O_Si_bridges": 46, "oxygens_on_one_Si": 4, "O_O_bonds": 0}, "structure_from_the_learned_potentials": {"cell_angstrom": [10.5, 10.5, 29.0], "elements": "O O Si O O O O Si Si O O Si O O O Si O O Si Si Si O O Si O O O Si O O Si Si O O O O O Si Si O O O Si Si O O Si O O Si O O O O O O O O O Si O Si Si O O O O Si Si O O Si O Hf O Hf O Hf Hf O O Hf Hf O O O O Hf O O O O O O O Hf O Hf O Hf O Hf O O Hf O O Hf O O O Hf O Hf O O O O O Hf O O O Hf O O O O Hf Hf O Hf Hf Hf O O O Hf O O O O O Hf Ca O V Ca V Ca O O O O O O O O Ca Ca O Ca O", "tags": "0111010001010011100100100000110011000100101011101110101000011010111101111122111211212222112221121111121221112222222211111211121212211212222112221111111111111111111", "positions_angstrom": [[2.293, 9.936, 7.2], [7.737, 0.518, 10.112], [5.185, 8.203, 11.871], [2.6, 5.534, 10.717], [10.026, 10.475, 7.405], [9.72, 6.69, 12.215], [7.614, 9.796, 6.096], [3.198, 8.731, 6.606], [0.568, 2.601, 8.673], [4.044, 1.699, 12.695], [9.346, 1.275, 5.308], [4.027, 0.42, 11.696], [1.461, 1.271, 8.681], [9.196, 4.045, 5.44], [6.429, 3.456, 12.079], [6.444, 6.616, 9.745], [8.726, 4.59, 11.062], [6.15, 9.936, 8.252], [1.002, 10.329, 8.099], [8.067, 3.624, 12.21], [3.392, 6.002, 7.482], [3.493, 7.612, 7.758], [8.51, 3.955, 13.681], [0.441, 7.893, 5.805], [5.853, 1.203, 6.29], [0.282, 7.858, 7.447], [1.754, 5.787, 7.548], [6.083, 5.442, 6.747], [8.02, 6.845, 10.065], [4.962, 0.541, 10.386], [0.398, 6.431, 8.257], [9.341, 2.633, 6.229], [5.78, 5.438, 10.632], [4.078, 3.413, 10.6], [2.081, 8.043, 5.533], [0.166, 2.857, 7.131], [4.703, 9.292, 6.124], [2.992, 4.282, 9.754], [6.062, 10.117, 6.635], [10.09, 9.16, 5.224], [4.205, 4.934, 12.708], [6.029, 2.026, 8.751], [3.062, 6.024, 12.183], [9.2, 10.286, 6.0], [0.991, 9.384, 9.448], [1.552, 3.674, 9.36], [1.072, 9.841, 11.006], [9.614, 5.577, 7.662], [10.227, 0.249, 11.222], [5.153, 4.242, 11.513], [9.742, 2.29, 9.569], [6.267, 6.156, 8.19], [3.786, 7.428, 12.038], [4.55, 5.86, 6.28], [2.479, 0.093, 11.302], [10.116, 6.56, 5.293], [7.469, 5.895, 5.974], [5.995, 3.833, 6.751], [8.076, 2.392, 7.208], [6.245, 0.575, 9.429], [4.782, 9.672, 12.405], [9.087, 5.544, 6.085], [9.093, 1.262, 10.649], [3.85, 4.76, 8.451], [0.979, 8.597, 12.036], [1.769, 6.284, 13.155], [5.712, 7.974, 10.329], [0.483, 7.372, 12.975], [6.465, 2.39, 7.233], [8.67, 2.112, 11.969], [0.098, 6.348, 9.835], [9.264, 6.099, 10.782], [6.345, 4.937, 19.805], [8.179, 0.718, 19.547], [4.659, 0.526, 21.766], [8.151, 1.788, 23.345], [1.076, 9.715, 18.287], [1.039, 5.886, 19.568], [2.89, 3.261, 18.43], [6.397, 2.939, 23.774], [3.06, 3.494, 14.947], [9.812, 8.474, 18.719], [9.897, 4.374, 22.243], [10.048, 1.819, 19.57], [4.659, 5.776, 21.761], [9.904, 0.498, 23.72], [1.148, 0.532, 21.762], [4.653, 7.036, 23.343], [1.562, 1.735, 17.708], [8.376, 4.631, 18.053], [9.907, 8.189, 23.772], [8.155, 8.504, 21.959], [4.656, 8.503, 21.954], [6.467, 9.956, 20.022], [7.668, 6.937, 15.194], [4.652, 1.788, 23.346], [6.517, 1.982, 19.888], [4.424, 5.917, 19.523], [8.538, 9.889, 17.936], [6.567, 3.344, 18.205], [4.716, 2.39, 18.165], [1.149, 1.789, 23.344], [2.674, 7.088, 19.635], [1.148, 3.256, 21.953], [1.15, 7.039, 23.339], [2.924, 9.85, 20.14], [4.871, 6.994, 15.25], [9.917, 3.251, 18.051], [6.408, 0.498, 23.717], [4.651, 3.25, 21.951], [2.901, 5.746, 23.705], [9.904, 9.626, 22.246], [8.147, 5.782, 21.762], [2.9, 4.369, 22.24], [8.149, 3.255, 21.955], [1.143, 5.779, 21.759], [2.703, 0.818, 14.948], [2.868, 4.562, 20.103], [8.057, 7.386, 18.437], [1.543, 0.107, 16.382], [4.857, 7.532, 18.49], [2.901, 8.186, 23.771], [2.894, 1.898, 19.933], [4.788, 0.873, 19.668], [9.903, 4.548, 20.073], [6.402, 5.746, 23.718], [0.518, 7.057, 17.831], [6.401, 8.188, 23.776], [3.173, 8.713, 18.428], [6.407, 9.622, 22.248], [8.159, 0.531, 21.764], [1.218, 0.702, 19.68], [8.3, 5.86, 19.652], [6.4, 4.373, 22.245], [9.874, 9.876, 20.197], [9.899, 2.94, 23.772], [2.901, 0.497, 23.713], [8.153, 7.036, 23.347], [2.9, 2.938, 23.77], [4.483, 10.186, 18.085], [9.941, 7.091, 20.175], [1.154, 8.506, 21.949], [9.898, 5.748, 23.715], [2.904, 9.622, 22.246], [6.43, 8.95, 17.846], [6.326, 7.695, 12.898], [6.27, 7.739, 14.699], [9.896, 2.167, 14.286], [2.795, 2.188, 13.923], [8.328, 4.836, 15.68], [1.177, 4.414, 18.122], [6.46, 3.827, 16.315], [8.108, 2.074, 17.966], [10.367, 0.168, 15.46], [1.337, 2.422, 13.192], [6.582, 9.247, 15.414], [9.975, 3.348, 16.127], [0.098, 7.734, 14.485], [1.623, 6.846, 15.885], [8.908, 9.008, 15.489], [4.068, 4.902, 17.832], [4.73, 4.766, 15.558], [2.516, 8.783, 16.485]]}, "structure_after_r2SCAN": {"cell_angstrom": [10.5, 10.5, 29.0], "elements": "O O Si O O O O Si Si O O Si O O O Si O O Si Si Si O O Si O O O Si O O Si Si O O O O O Si Si O O O Si Si O O Si O O Si O O O O O O O O O Si O Si Si O O O O Si Si O O Si O Hf O Hf O Hf Hf O O Hf Hf O O O O Hf O O O O O O O Hf O Hf O Hf O Hf O O Hf O O Hf O O O Hf O Hf O O O O O Hf O O O Hf O O O O Hf Hf O Hf Hf Hf O O O Hf O O O O O Hf Ca O V Ca V Ca O O O O O O O O Ca Ca O Ca O", "tags": "0111010001010011100100100000110011000100101011101110101000011010111101111122111211212222112221121111121221112222222211111211121212211212222112221111111111111111111", "positions_angstrom": [[2.293, 9.936, 7.2], [7.762, 0.493, 10.075], [5.21, 8.146, 11.857], [2.62, 5.532, 10.689], [10.026, 10.475, 7.405], [9.714, 6.66, 12.205], [7.614, 9.796, 6.096], [3.198, 8.731, 6.606], [0.568, 2.601, 8.673], [4.063, 1.63, 12.692], [9.346, 1.275, 5.308], [4.068, 0.352, 11.698], [1.461, 1.271, 8.681], [9.196, 4.045, 5.44], [6.443, 3.467, 12.113], [6.45, 6.594, 9.745], [8.732, 4.557, 11.056], [6.15, 9.936, 8.252], [1.002, 10.329, 8.099], [8.088, 3.599, 12.224], [3.392, 6.002, 7.482], [3.493, 7.612, 7.758], [8.589, 3.89, 13.681], [0.441, 7.893, 5.805], [5.853, 1.203, 6.29], [0.282, 7.858, 7.447], [1.754, 5.787, 7.548], [6.083, 5.442, 6.747], [8.024, 6.822, 10.062], [4.981, 0.525, 10.381], [0.398, 6.431, 8.257], [9.341, 2.633, 6.229], [5.784, 5.408, 10.609], [4.088, 3.393, 10.595], [2.081, 8.043, 5.533], [0.166, 2.857, 7.131], [4.703, 9.292, 6.124], [3.002, 4.264, 9.752], [6.062, 10.117, 6.635], [10.09, 9.16, 5.224], [4.209, 4.919, 12.686], [6.029, 2.026, 8.751], [3.08, 6.008, 12.158], [9.2, 10.286, 6.0], [0.993, 9.376, 9.443], [1.558, 3.67, 9.353], [1.086, 9.81, 11.009], [9.614, 5.577, 7.662], [10.258, 0.253, 11.218], [5.166, 4.225, 11.51], [9.744, 2.284, 9.563], [6.267, 6.156, 8.19], [3.783, 7.423, 12.03], [4.55, 5.86, 6.28], [2.529, -0.009, 11.302], [10.116, 6.56, 5.293], [7.469, 5.895, 5.974], [5.995, 3.833, 6.751], [8.076, 2.392, 7.208], [6.258, 0.572, 9.427], [4.873, 9.628, 12.391], [9.087, 5.544, 6.085], [9.106, 1.241, 10.633], [3.85, 4.76, 8.451], [0.95, 8.572, 12.042], [1.768, 6.229, 13.106], [5.704, 7.947, 10.301], [0.482, 7.322, 12.967], [6.465, 2.39, 7.233], [8.643, 2.075, 11.942], [0.096, 6.328, 9.83], [9.263, 6.067, 10.777], [6.4, 4.524, 19.728], [8.25, 0.312, 19.453], [4.72, 0.111, 21.674], [8.212, 1.373, 23.253], [1.125, 9.328, 18.164], [1.111, 5.476, 19.487], [2.958, 2.86, 18.359], [6.458, 2.524, 23.682], [3.062, 3.366, 14.921], [9.878, 8.054, 18.614], [9.958, 3.958, 22.151], [10.109, 1.407, 19.494], [4.72, 5.361, 21.669], [9.965, 0.082, 23.628], [1.209, 0.116, 21.67], [4.714, 6.62, 23.25], [1.626, 1.348, 17.637], [8.426, 4.232, 18.013], [9.968, 7.774, 23.68], [8.216, 8.089, 21.867], [4.717, 8.088, 21.862], [6.537, 9.54, 19.917], [7.786, 6.751, 15.104], [4.713, 1.373, 23.253], [6.586, 1.57, 19.8], [4.483, 5.524, 19.45], [8.616, 9.491, 17.809], [6.628, 2.946, 18.133], [4.783, 1.986, 18.084], [1.21, 1.373, 23.252], [2.73, 6.687, 19.528], [1.209, 2.84, 21.861], [1.211, 6.624, 23.247], [2.97, 9.436, 20.035], [5.01, 6.732, 15.241], [9.972, 2.867, 18.003], [6.469, 0.082, 23.625], [4.712, 2.835, 21.858], [2.962, 5.331, 23.613], [9.965, 9.21, 22.154], [8.208, 5.366, 21.67], [2.961, 3.954, 22.148], [8.21, 2.839, 21.863], [1.204, 5.364, 21.667], [2.857, 0.632, 14.978], [2.935, 4.165, 20.019], [8.109, 6.981, 18.357], [1.63, -0.236, 16.288], [4.916, 7.132, 18.417], [2.962, 7.771, 23.679], [2.956, 1.494, 19.854], [4.85, 0.47, 19.578], [9.965, 4.143, 19.98], [6.463, 5.331, 23.626], [0.588, 6.644, 17.729], [6.462, 7.772, 23.684], [3.227, 8.311, 18.322], [6.468, 9.206, 22.156], [8.22, 0.115, 21.672], [1.281, 0.29, 19.593], [8.354, 5.468, 19.586], [6.461, 3.958, 22.153], [9.934, 9.456, 20.092], [9.96, 2.525, 23.68], [2.962, 0.082, 23.621], [8.214, 6.621, 23.254], [2.961, 2.522, 23.678], [4.537, 9.784, 17.995], [10.011, 6.684, 20.075], [1.214, 8.09, 21.856], [9.959, 5.332, 23.623], [2.965, 9.206, 22.154], [6.485, 8.535, 17.789], [6.348, 7.543, 12.829], [6.359, 7.516, 14.636], [9.866, 1.953, 14.253], [2.823, 2.009, 13.959], [8.393, 4.649, 15.734], [1.247, 4.0, 18.062], [6.543, 3.516, 16.263], [8.175, 1.676, 17.875], [10.476, -0.042, 15.35], [1.348, 2.155, 13.242], [6.608, 9.021, 15.356], [10.002, 3.084, 16.079], [0.123, 7.608, 14.493], [1.641, 6.507, 15.758], [8.93, 8.899, 15.468], [4.141, 4.509, 17.763], [4.824, 4.515, 15.559], [2.576, 8.413, 16.364]]}, "run_times": ["melt and quench of 2 cells with the learned potential PET-MAD, 64 runs (163 atoms): 2,409 to 5,309 s each on 4 vCPUs (AMD EPYC, Intel Xeon).", "r²SCAN relaxation, 127 runs (163 atoms): 123 to 1,104 s each on 16 vCPUs (AMD EPYC, Intel Xeon).", "HSE06 single point, 4 runs (163 atoms): 705 to 958 s each on 16 vCPUs (AMD EPYC, Intel Xeon)."]}